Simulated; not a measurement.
{"formula": "Ba4AgAuO6", "space_group": "Cmcm", "property": "phonon spectrum", "method": {"name": "harmonic phonons by finite displacements in r²SCAN", "program": "The DFT code for the forces and phonopy 4.13 for the interpolation, with our own scripts for the force constants and sums", "known_error": "In our tests of r²SCAN on insulators without moments, the highest optical frequency at Γ, without any longitudinal shift, was typically 1.3% from the measured one (91 crystals) and the entropy at 298 K 1.2% (62), with nine in ten within about 6 and 4%, but one soft polar mode was 30% too low."}, "notes": ["The force constants are from frozen waves at 6 distinct wavevectors, on a superlattice that is at least 11 Å across.", "The LO–TO splitting is from Born charges and ε∞ found by perturbation theory with r²SCAN.", "The optical frequencies at Γ are without the shift of the longitudinal modes.", "The sums over the modes are given whether or not the crystal survives to each temperature, and leave out anharmonicity and thermal expansion.", "An instability between the calculated wavevectors could be missed, as could a weak one to a uniform strain.", "The Debye temperature is that of a Debye spectrum with the same mean frequency, and can lie far from the usual one, which rests on the sound waves.", "The dispersion's lines are in the reciprocal axes of the conventional cell, and run from Γ up to the wave that doubles the primitive cell. A point with * is interpolated, which is least sure for the lowest branches, and can make a real mode imaginary. At ζ = 0 the longitudinal modes have their shift for that direction.", "Wavevectors q are in the reciprocal axes of the conventional cell.", "The values leave out spin–orbit coupling.", "The remaining notes are on the crystal's structure and ground state.", "r²SCAN puts Cu's and Ag's filled d levels too high, so such a compound's gap is typically 0.8 to 1.5 eV too narrow, and can close."], "values": {"has_imaginary_modes": false, "highest_frequency_cm-1": 607, "optical_frequencies_at_gamma_cm-1": [51, 55, 63, 63, 70, 71, 75, 84, 85, 88, 90, 91, 91, 92, 99, 103, 104, 105, 109, 110, 110, 115, 116, 124, 126, 129, 132, 132, 139, 139, 145, 145, 147, 154, 174, 191, 197, 199, 199, 204, 207, 208, 217, 218, 227, 260, 261, 275, 287, 303, 303, 309, 313, 334, 338, 357, 364, 428, 433, 453, 454, 504, 505, 531, 534, 552, 557, 562, 584], "highest_longitudinal_frequency_at_gamma_cm-1": 607, "frequencies_at_zone_boundary_cm-1": {"q = (0, 0, 1/2)": [31, 31, 32, 32, 52, 52, 70, 70, 72, 72, 81, 81, 89, 89, 97, 97, 98, 98, 100, 100, 113, 113, 114, 114, 120, 120, 130, 130, 133, 133, 134, 134, 144, 144, 150, 150, 163, 163, 184, 184, 201, 201, 211, 211, 223, 223, 227, 227, 260, 260, 295, 295, 302, 302, 320, 320, 339, 339, 362, 362, 430, 430, 453, 453, 504, 504, 532, 532, 559, 559, 581, 581], "q = (1, 0, 0)": [45, 49, 58, 63, 64, 68, 74, 77, 78, 81, 85, 88, 88, 90, 92, 94, 98, 99, 101, 103, 105, 109, 112, 115, 115, 118, 122, 122, 125, 130, 133, 134, 136, 137, 137, 140, 144, 167, 182, 183, 186, 188, 213, 221, 223, 225, 226, 233, 258, 268, 268, 279, 287, 302, 304, 308, 334, 339, 348, 360, 428, 461, 462, 470, 534, 536, 552, 555, 556, 557, 562, 585], "q = (1/2, 1/2, 0)": [52, 58, 59, 60, 64, 71, 71, 73, 77, 77, 79, 82, 85, 85, 85, 89, 89, 94, 94, 95, 101, 104, 104, 113, 114, 115, 122, 125, 126, 134, 140, 144, 146, 148, 150, 160, 161, 163, 194, 194, 205, 215, 223, 225, 233, 237, 245, 256, 261, 271, 280, 300, 300, 332, 340, 340, 341, 347, 357, 374, 425, 437, 467, 469, 518, 522, 532, 533, 555, 558, 566, 589], "q = (1/2, 1/2, 1/2)": [52, 52, 61, 61, 67, 67, 74, 74, 78, 78, 80, 80, 84, 84, 87, 87, 92, 92, 96, 96, 100, 100, 109, 109, 117, 117, 124, 124, 134, 134, 137, 137, 149, 149, 153, 153, 165, 165, 195, 195, 214, 214, 222, 222, 231, 231, 255, 255, 267, 267, 281, 281, 328, 328, 336, 336, 342, 342, 367, 367, 431, 431, 468, 468, 520, 520, 532, 532, 556, 556, 578, 578], "q = (1, 0, 1/2)": [57, 57, 61, 61, 63, 63, 69, 69, 82, 82, 86, 86, 95, 95, 96, 96, 99, 99, 103, 103, 108, 108, 112, 112, 114, 114, 121, 121, 128, 128, 134, 134, 135, 135, 138, 138, 170, 170, 181, 181, 194, 194, 214, 214, 225, 225, 227, 227, 258, 258, 270, 270, 298, 298, 320, 320, 320, 320, 357, 357, 441, 441, 466, 466, 537, 537, 546, 546, 559, 559, 578, 578]}, "dispersion_cm-1": {"(ζ, 0, 0)": {"ζ = 0": [0, 0, 0, 51, 55, 63, 63, 70, 71, 75, 84, 85, 88, 90, 91, 91, 92, 99, 103, 104, 105, 109, 109, 110, 115, 116, 124, 126, 132, 132, 133, 139, 139, 145, 145, 154, 174, 174, 191, 197, 199, 199, 204, 207, 209, 217, 218, 227, 260, 261, 275, 287, 303, 303, 309, 313, 334, 338, 357, 377, 428, 433, 454, 474, 504, 531, 534, 552, 557, 562, 584, 589], "ζ = 1/2*": [26, 27, 57, 62, 65, 67, 69, 70, 72, 77, 81, 82, 87, 91, 93, 94, 95, 98, 101, 102, 102, 104, 107, 107, 112, 114, 122, 126, 130, 131, 134, 136, 138, 144, 147, 148, 162, 171, 187, 191, 192, 193, 206, 211, 215, 220, 227, 228, 260, 264, 278, 287, 290, 303, 304, 309, 334, 339, 354, 368, 426, 439, 466, 474, 520, 534, 539, 552, 557, 562, 579, 585], "ζ = 1": [45, 49, 58, 63, 64, 68, 74, 77, 78, 81, 85, 88, 88, 90, 92, 94, 98, 99, 101, 103, 105, 109, 112, 115, 115, 118, 122, 122, 125, 130, 133, 134, 136, 137, 137, 140, 144, 167, 182, 183, 186, 188, 213, 221, 223, 225, 226, 233, 258, 268, 268, 279, 287, 302, 304, 308, 334, 339, 348, 360, 428, 461, 462, 470, 534, 536, 552, 555, 556, 557, 562, 585]}, "(0, ζ, 0)": {"ζ = 0": [0, 0, 0, 51, 55, 63, 63, 70, 71, 76, 84, 85, 88, 90, 91, 91, 92, 99, 103, 104, 109, 109, 110, 115, 116, 124, 126, 127, 129, 132, 132, 139, 139, 145, 146, 147, 154, 174, 191, 197, 199, 199, 204, 208, 217, 218, 227, 250, 260, 261, 275, 287, 303, 309, 313, 333, 334, 357, 360, 364, 428, 433, 453, 454, 504, 505, 531, 534, 552, 557, 562, 607], "ζ = 1/2*": [53, 54, 57, 63, 68, 68, 71, 75, 77, 78, 79, 80, 86, 86, 87, 90, 92, 93, 95, 97, 99, 101, 102, 112, 115, 115, 124, 128, 131, 132, 141, 142, 143, 151, 155, 155, 156, 165, 194, 196, 203, 215, 221, 227, 232, 236, 246, 254, 262, 271, 280, 296, 301, 334, 341, 341, 344, 346, 356, 374, 433, 440, 461, 464, 518, 522, 531, 533, 554, 560, 566, 589], "ζ = 1": [45, 49, 58, 63, 64, 68, 74, 77, 78, 81, 85, 88, 88, 90, 92, 94, 98, 99, 101, 103, 105, 109, 112, 115, 115, 118, 122, 122, 125, 130, 133, 134, 136, 137, 137, 140, 144, 167, 182, 183, 186, 188, 213, 221, 223, 225, 226, 233, 258, 268, 268, 279, 287, 302, 304, 308, 334, 339, 348, 360, 428, 461, 462, 470, 534, 536, 552, 555, 556, 557, 562, 585]}, "(0, 0, ζ)": {"ζ = 0": [0, 0, 0, 51, 55, 63, 63, 70, 71, 75, 84, 88, 90, 91, 91, 92, 98, 102, 103, 105, 109, 109, 110, 115, 116, 121, 124, 126, 129, 132, 134, 139, 139, 145, 145, 147, 154, 174, 191, 199, 199, 204, 207, 208, 217, 218, 227, 240, 260, 261, 275, 297, 303, 309, 313, 334, 338, 339, 357, 364, 428, 433, 453, 454, 504, 505, 531, 534, 557, 562, 577, 584], "ζ = 1/4*": [16, 17, 27, 45, 45, 66, 70, 72, 72, 72, 74, 87, 88, 91, 93, 95, 98, 101, 101, 102, 110, 111, 114, 116, 118, 119, 126, 131, 132, 133, 135, 136, 137, 145, 147, 148, 153, 174, 189, 190, 198, 204, 208, 215, 215, 221, 227, 235, 259, 260, 283, 298, 302, 309, 312, 329, 339, 339, 359, 364, 429, 432, 453, 454, 504, 505, 531, 533, 558, 561, 578, 583], "ζ = 1/2": [31, 31, 32, 32, 52, 52, 70, 70, 72, 72, 81, 81, 89, 89, 97, 97, 98, 98, 100, 100, 113, 113, 114, 114, 120, 120, 130, 130, 133, 133, 134, 134, 144, 144, 150, 150, 163, 163, 184, 184, 201, 201, 211, 211, 223, 223, 227, 227, 260, 260, 295, 295, 302, 302, 320, 320, 339, 339, 362, 362, 430, 430, 453, 453, 504, 504, 532, 532, 559, 559, 581, 581]}}, "density_of_states": {"bin_width_cm-1": 40, "percent_of_modes": [1, 13, 22, 15, 5, 9, 6, 3, 7, 2, 2, 3, 1, 7, 3, 0]}, "mean_frequency_cm-1": 222, "mean_frequency_by_element_cm-1": {"Ag": 128, "Ba": 103, "Au": 145, "O": 331}, "debye_temperature_of_the_mean_frequency_K": 427, "widest_gap_cm-1": 48, "branch_groups": [{"branches": 60, "range_cm-1": [0, 377], "kinetic_energy_percent": {"O": 41, "Ba": 40}}, {"branches": 4, "range_cm-1": [425, 475], "kinetic_energy_percent": {"O": 93}}, {"branches": 8, "range_cm-1": [504, 607], "kinetic_energy_percent": {"O": 94}}], "zero_point_energy_meV_per_atom": 41.4, "vibrational_free_energy_meV_per_atom": {"50 K": 41, "100 K": 37, "200 K": 19, "298 K": -8, "600 K": -133, "1000 K": -357}, "vibrational_entropy_J_per_K_mol_atoms": {"50 K": 3.8, "100 K": 11.0, "200 K": 22.6, "298 K": 31.0, "600 K": 47.3, "1000 K": 59.7}, "isochoric_heat_capacity_J_per_K_mol_atoms": {"50 K": 7.2, "100 K": 13.7, "200 K": 19.6, "298 K": 22.0, "600 K": 24.1, "1000 K": 24.6}, "isochoric_specific_heat_at_298_K_J_per_g_K": 0.278, "mean_on_site_force_constant_N_per_m": {"Ag": 145, "Ba": 100, "Au": 440, "O": 122}, "rms_displacement_along_one_axis_at_298_K_Å": {"Ag": 0.089, "Ba": 0.091, "Au": 0.075, "O": 0.105}, "rms_displacement_along_one_axis_at_0_K_Å": {"Ag": 0.039, "Ba": 0.037, "Au": 0.03, "O": 0.064}, "rms_displacement_by_axis_at_298_K_Å": {"Ag": {"a": 0.077, "b": 0.091, "c": 0.099}, "Ba": {"a": 0.078, "b": 0.096, "c": 0.097}, "Au": {"a": 0.068, "b": 0.079, "c": 0.078}, "O": {"a": 0.088, "b": 0.109, "c": 0.115}}}, "structure": {"cell": {"a": 13.258, "b": 5.807, "c": 11.431}, "sites": [["Ag", "4c", 0, 0.4052, 0.25], ["Ba", "8e", 0.3536, 0, 0], ["Ba", "8g", 0.1457, 0.9338, 0.25], ["Au", "4a", 0, 0, 0], ["O", "8e", 0.1538, 0, 0], ["O", "8f", 0, 0.27, 0.6089], ["O", "8g", 0.1598, 0.4022, 0.25]], "relaxed_in": "r²SCAN", "starting_structure": "a measured one from the Crystallography Open Database"}, "ground_state": {"method": "r²SCAN", "program": "dft", "energy_above_hull_meV_per_atom": 0, "magnetic_order": "none"}, "notes_on_the_results": {"notes": ["The zone's boundary is listed only where a wave doubles the cell. The softest mode there has 57% of its kinetic energy on Ba, 22% on Au, 10% on Ag and 10% on O, and moves the atoms mostly along a."]}, "run_times": {"this_property": ["r²SCAN single point, 100 runs: from 23 s (24 atoms, 64 k-points) to 80 s (48 atoms, 32 k-points) on 16 vCPUs (AMD EPYC), summing to 81 min.", "r²SCAN DFPT permittivity and Born charges with their ground state (24 atoms, 40 k-points, further k-points of its own for the field's response): 96 s on 16 vCPUs (Intel Xeon).", "phonopy, phonon spectrum and thermal properties from given force constants (24 atoms): 6 s on 4 vCPUs (AMD EPYC).", "phonopy, phonon density of states from given force constants (24 atoms): 4 s on 4 vCPUs (AMD EPYC).", "phonopy, phonon dispersion from given force constants (24 atoms): 3 s on 4 vCPUs (AMD EPYC).", "Together these used 22 vCPU-hours."]}}